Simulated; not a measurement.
{"formula": "Y2Mo3O12", "space_group": "P-42_1m", "property": "point defect", "of": {"defect": "N on O's site", "site": ["O", "4e", 0.3734, 0.8734, 0.6904]}, "method": {"name": "HSE06 supercell at one k-point, with the atoms held where r²SCAN left them after a search in PBEsol, and corrected for its size", "program": "VASP 6.6.1, with our DFT code for the band gap and the permittivities, and pydefect 0.10.1 for the correction"}, "notes": ["Each charge's spin was chosen at a k-point that splits degenerate levels, and in PBEsol unless another came close there, so a higher one may be the true one. Only the nearest neighbours are listed, so longer bonds may be left out.", "In such a compound of Mo, HSE06's gap may be too wide as well as too narrow, and the levels' depths err with it.", "The remaining notes are on the crystal's structure and ground state.", "A real form can lie above another if it is made at high pressure or temperature. DFT can also misrank two forms, as r²SCAN puts rutile above anatase, and hcp Co above bcc.", "In a wide-gap oxide of Ti, V, Nb, Ta, Mo or W, the gap in r²SCAN is typically 0 to 15% below the measured edge of absorption, by our tests."], "caution": "Some of these results are doubtful; see the notes after them.", "values": {"host_band_gap_eV": 5.02, "stable_charges": [1, 0, -1], "transition_levels": [{"charges": "+1/0", "above_valence_band_eV": 0.87, "below_conduction_band_eV": 4.16}, {"charges": "0/-1", "above_valence_band_eV": 2.36, "below_conduction_band_eV": 2.67}]}, "structure": {"cell": {"a": 7.366, "c": 10.569}, "sites": [["Y", "4e", 0.1865, 0.6865, 0.2615], ["Mo", "2a", 0, 0, 0], ["Mo", "4e", 0.2069, 0.7069, 0.6444], ["O", "4e", 0.1946, 0.6946, 0.4789], ["O", "4e", 0.3734, 0.8734, 0.6904], ["O", "8f", 0.0045, 0.225, 0.704], ["O", "8f", 0.0407, 0.8095, 0.0967]], "relaxed_in": "r²SCAN", "starting_structure": "a calculated one from the Materials Project"}, "ground_state": {"method": "r²SCAN", "program": "our DFT code", "energy_above_hull_meV_per_atom": 8, "magnetic_order": "none"}, "notes_on_the_results": {"notes": ["Charges from +1 to −1 were calculated, in a supercell of 68 atoms whose images lie 10.4 Å apart. There, at one mean-value k-point, away from Γ, VASP relaxed eleven defect structures with PBEsol, and then, with r²SCAN, the best at each charge that the defect held. A relaxation stops, often at its first step in the second functional, once it is predicted to gain under 4 meV more in the first or 8 meV in the second, and that gain is counted. One that runs out of steps may have up to 50 meV left. The size correction (after Kumagai and Oba) uses a static permittivity of 8.0 to 8.3 by axis. Of three sites it is on the one that is lowest at a charge of −1, by 0.08 and 0.50 eV in PBEsol. Its other charges were started only there, and on another site its levels may differ. Of the four sites that O has, only three were calculated.", "VASP then ran HSE06 on three of the defect's structures and on the perfect cell, with the atoms held. Those are the states that were stable in r²SCAN or might become so, and the hybrid hasn't tested any other charge. The valence-band top is the perfect cell's highest level, moved by r²SCAN's step from its k-point to the true top, and the gap of 5.0 eV is HSE06's by our DFT code.", "As the Fermi level rises through the gap, the defect's charge goes from +1 to 0, then −1. (+1/0) lies 0.87 eV above the valence-band top and 4.16 eV below the conduction-band bottom. (0/−1) lies 2.36 eV above the valence-band top and 2.67 eV below the conduction-band bottom.", "Counting from the valence-band top, the study from r²SCAN's energies, in the same gap, has (+1/0) at 0.93 eV; (0/−1) at 2.40 eV.", "At a charge of −1, it has 1 Mo at 1.76 Å and 2 Y at 2.35 Å, where O had 1 Mo at 1.80 Å and 2 Y at 2.40 Å. At a charge of 0, with one unpaired electron and 63% of the atoms' spin on one N, it has 1 Mo at 1.85 Å and 2 Y at 2.43 Å, where O had 1 Mo at 1.80 Å and 2 Y at 2.40 Å. At a charge of +1, with two unpaired electrons and 58% of the atoms' spin on one N, it has 1 Mo at 1.93 Å and 2 Y at 2.55 Å, where O had 1 Mo at 1.80 Å and 2 Y at 2.40 Å.", "At a charge of +1, HSE06 leaves a force of 1.0 eV/Å, net of any in the perfect cell, on an atom, so that state might gain up to some tenths of an eV by relaxing.", "The remaining notes are on the crystal's structure and ground state.", "The crystal lies 8 meV per atom above another structure of this formula, one built by analogy with a form of Sm₂Mo₃O₁₂, in space group C2/c."], "on_the_method": {"known_error": "Only two deep acceptors' levels were checked, which were 0.06 and 0.13 eV deeper than measured."}}, "run_times": {"this_property": ["Our DFT code, r²SCAN single point (34 atoms, 3×3×3 k-mesh): 24 s on 4 vCPUs (Intel Xeon).", "Our DFT code, HSE06 single point with band energies (34 atoms, 8 k-points, bands at 1 k-point): 2.3 min on 16 vCPUs (Intel Xeon).", "Our DFT code, r²SCAN single point with band energies (34 atoms, 32 k-points, bands at 4 k-points): 42 s on 4 vCPUs (Intel Xeon).", "Our DFT code, r²SCAN DFPT Γ-point phonons, permittivity and Born charges with their ground state (34 atoms, 3×3×3 k-mesh, further k-points of its own for the field's response): 1.7 min on 16 vCPUs (AMD EPYC).", "pydefect, finite-size charge corrections, 13 runs: 2 s each on 4 vCPUs, summing to 26 s.", "Its runs, timed or not, include those on the perfect crystal, and the semilocal search for the defect's structures."]}}